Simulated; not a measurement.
{"formula": "V2W2Mo3", "space_group": "C2/m", "property": "orbital make-up of the electronic states", "method": {"name": "r²SCAN, with Löwdin's projections of the states", "program": "our DFT code", "known_error": "In our tests on 61 crystals, our DFT code and VASP agreed within 0.05 eV on a centre and 1 point on a share nine times in ten, but another choice of orbitals often changes a share by 10 to 60% of itself, and typically moves a centre by 0.1 eV, or by 0.3 for an early metal's d and 0.7 for a metal's p."}, "notes": ["Our DFT code projects the states on free atoms' orbitals, made orthogonal by Löwdin's method, and our own script averages over energy, so counts and shares are approximate.", "A shell's centre is the mean energy of the middle 80% of its filled states, over all its element's atoms, and its marks are the means around their 10% and 90% points. Its count includes its share of the bonds, so a formally empty shell has one too.", "Energies are from the Fermi level, and states are counted down to −17 eV. A shell may have gaps between its marks, so its centre is a mean and needn't be a level. Weight in a distant band can pull a mark far out, and the centre too.", "Densities of states are of both spins, and are converged to about 5%, except beside narrow peaks and in dips. Those at the Fermi level are averaged over about 0.1 eV, so beside a steep edge they take in its tail.", "The rest of the states lies in shells that aren't named, such as most elements' outer s, or in no orbital, as between the atoms. Most metals' empty p shells aren't projected on, so their neighbours' counts and shares take in part of that weight.", "These states are calculated without spin–orbit coupling, which would split W 5d."], "structure": {"cell": {"a": 9.847, "b": 3.107, "c": 6.919, "beta": 97.68}, "sites": [["V", "4i", 0.1433, 0, 0.4288], ["W", "4i", 0.4284, 0, 0.2915], ["Mo", "2a", 0, 0, 0], ["Mo", "4i", 0.286, 0, 0.8531]], "relaxed_in": "r²SCAN", "starting_structure": "a calculated one from the Alexandria database"}, "values": {"filled_shells": {"V 3d": {"electrons_per_atom": 3.9, "centre_eV": -1.72, "lower_mark_eV": -3.8, "upper_mark_eV": -0.5}, "W 5d": {"electrons_per_atom": 4.9, "centre_eV": -2.59, "lower_mark_eV": -4.4, "upper_mark_eV": -0.9}, "Mo 4d": {"electrons_per_atom": 5.2, "centre_eV": -2.72, "lower_mark_eV": -4.6, "upper_mark_eV": -0.9}}, "states_at_the_fermi_level_per_eV_per_atom": 0.48, "mean_states_per_eV_per_atom_in_ranges_from_the_fermi_level": {"−1.5 to 0 eV": 1.07, "−0.3 to 0 eV": 0.5, "0 to 0.3 eV": 0.49, "0 to 1.5 eV": 0.67}, "shares_at_the_fermi_level_percent": {"V 3d": 36, "Mo 4d": 29, "W 5d": 17, "the rest": 18}, "states_at_the_fermi_level_per_eV_per_atom_of_its_element": {"V 3d": 0.61, "W 5d": 0.29, "Mo 4d": 0.32}}, "ground_state": {"method": "r²SCAN", "program": "our DFT code", "energy_above_hull_meV_per_atom": 26, "magnetic_order": "none"}, "notes_on_the_results": {"notes": ["Within 1.5 eV of the Fermi level the density of states, per eV and atom and averaged over about 0.1 eV, is highest (1.58) at −1.30 eV. Within 1.5 eV of the Fermi level it is lowest (0.46) at +0.35 eV.", "The remaining notes are on the crystal's structure and ground state.", "Another structure of this formula, one from Alexandria in space group C2/m too but with its atoms arranged differently, lies 13 meV per atom below the crystal."]}, "run_times": {"this_property": ["Our DFT code, r²SCAN single point with density of states (7 atoms, 720 k-points, 4,840-point k-mesh for the density of states): 70 s on 16 vCPUs (Intel Xeon)."]}}